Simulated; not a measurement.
{"subject": "2H-MoS₂ with P on 6.25% of the S sites (2.3×10²¹ cm⁻³)", "series": ["Dopants on 6.25% of the S sites of 2H-MoS₂ (2.3×10²¹ cm⁻³)", "P on S in 2H-MoS₂"], "host": {"name": "2H-MoS₂", "space_group": "P6_3/mmc", "conventional_vectors_ang": {"a": [3.173, 0.0, 0.0], "b": [-1.587, 2.748, 0.0], "c": [0.0, 0.0, 12.436]}, "about": "Its lattice was relaxed beforehand in our DFT code, with r²SCAN+rVV10. It's the bulk layered crystal, and not a monolayer. Where the cell has several layers, only one holds a dopant.", "conduction_edge_at": "0.53 of the way from Γ to K", "valence_edge_at": "Γ"}, "cell": {"about": "One neutral dopant in a periodic cell with the undoped lattice, so the dopants form an ordered array, all of them substitutional, with no pairs, clusters or compensating defects. It doesn't show whether so much can be dissolved, or how much of it would be active in a real sample. In particular, one neutral dopant can't form a negative DX centre by taking another's electron.", "formula": "Mo8S15P", "nearest_dopants_apart_ang": 6.3, "vectors_ang": [[3.173, -5.496, 0.0], [-3.173, -5.496, 0.0], [0.0, 0.0, -12.436]]}, "structure": {"method": "r²SCAN+rVV10 in VASP 6.6.1 (our patched build), on a k-mesh of 4×4×4, shifted off Γ, with our own optimiser. PBEsol first relaxed 6 starts with no symmetry in a cell of 72 atoms: the dopant on its site, with its neighbours moved out or in, with a bond broken in either of two ways, and shaken. r²SCAN+rVV10 then relaxed the lowest few there, each with the symmetry that it nearly had, and the best once more with no symmetry and a bond stretched. The lowest, and up to three others that might be lower at this concentration, were then relaxed in this cell. A form with less symmetry is taken only if it's lower by about 0.03 eV. In r²SCAN+rVV10, a dopant whose valence differs from the replaced atom's began with a moment, and unless one is given lost it, or was lower without it. A hybrid's own relaxation, which wasn't run, might trap a carrier that this leaves free.", "site": "S site, beside 3 Mo", "point_group": "3m", "keeps_the_site's_symmetry": true, "dopant's_move_ang": 0.06, "bonds_ang": ["Mo 2.406", "Mo 2.406", "Mo 2.406"], "the_replaced_atom's_bonds_ang": ["Mo 2.405", "Mo 2.405", "Mo 2.405"], "atoms_near_the_dopant_ang": ["P 0.000 0.000 0.000", "Mo 0.000 1.829 1.563", "Mo -1.584 -0.915 1.563", "Mo 1.584 -0.915 1.563", "S 0.000 0.000 3.120"]}, "lattice_strain": {"method": "r²SCAN+rVV10 in VASP 6.6.1 (our patched build): the doped cell's stress, less the undoped cell's and corrected for the plane waves' cutoff and the forces left on its atoms, over the host's stiffness. This is the strain that would free the cell, to first order, averaged over the dopant's orientations. It includes the free carriers' own effect. The bands below are at the undoped lattice, and the gap's further change is the undoped host's under this strain, in r²SCAN+rVV10.", "known_error": "Against measured lattices, for 17 dopants in Si, Ge, diamond, GaAs, GaSb and two oxides, the median error in the strain over the dopants' density was 0.25 Å³, or 9%, with every sign right, which passed our check. In those oxides, Nb's in SrTiO₃ was 1% too large, and Sn's in In₂O₃ 37% too small. It has no layered host.", "mean_linear_strain_percent": -0.302, "by_axis_percent": {"across c": 0.414, "along c": -1.733}, "linear_strain_over_the_dopants'_density_ang3": -1.31, "gap's_further_change_eV": -0.101}, "bands": {"method": "Each method is a self-consistent run in VASP 6.6.1 (our patched build) on the structure above, with a Gaussian smearing of 0.08 eV and no spin–orbit coupling. Our own script unfolds its orbitals by projecting them on the host's Bloch states. A doped cell's band edge is where most of the weight of the host's edge state has gone, so the dopant's own states may lie in the gap beyond it. Where the dopant splits degenerate states, an edge or valley is the mean of those that fold onto one k-point of the cell. Changes are from the same cell with no dopant, and an edge's own shift is against the mean potential at the cores of the host's atoms beyond the dopant's neighbours. A share on an atom is that of the weight within all the atoms' spheres. Carriers count as free where over half of their orbital (or 35%, if that gives a whole number of them) lies on the host's few states nearest the edge, or nearly all on its nearest dozen, and the edge itself holds some. Two filled orbitals that share one such state evenly count as one. The plane waves reach 330 eV, with the PAW files Mo_sv, P_GW and S_GW. The undoped host's Fermi surface for that many carriers comes from fine k-meshes of its primitive cell, in the same method, at 0 K, and gives the rigid bands' values. The unfolded band's shift and slope at 4 pairs of k-points then give the values with the dopant, and those with the same carriers in a uniform background in its place. Those points lie away from the array's Bragg planes, on HSE06's surface for the nearest of 0.5, 1, 2 or 3 carriers in the cell. An ordered array also slows an orbital just by mixing in the host's states that it folds nearby, as a random alloy wouldn't. So the slope is divided by that which the same mixture of up to 14 of the nearest would have in the rigid bands. The Fermi level and the edges keep the array's repulsion between those states, except among nearly level ones, whose mean is taken. The optical mass is ne²/ε₀ωp², with ωp unscreened, so a measured plasma edge lies lower by about √ε∞. It has no enhancement by phonons. None of these functionals has the carriers' dynamical screening, which narrows a real doped crystal's gap, and only the hybrid has part of their exchange.", "known_error": "The masses missed our check against measured plasma energies: for 10 pairs of host and dopant, HSE06's median error was 32%, and the meta-GGAs' 19 to 34%. In HSE06, Mo in In₂O₃ got no mass, and counts as a miss. P in Ge was within 1%, Sn in In₂O₃ about 10% too light, C in GaAs 45% too heavy, and Nb in SrTiO₃ 65% too light. Two labs' masses for Al in ZnO themselves differ by a factor of 1.8. The rise of the absorption edge, or of the Fermi level over the valence edge, missed our check: for 10 donors in oxides and GaN, HSE06's was always above the measured one, by a median of 0.24 eV, or 82%, and the meta-GGAs' by 0.23 to 0.29 eV. It had the right order in 39 of the 41 pairs of one lab's samples that differ by over 0.05 eV. The gap's narrowing by carriers missed our check: for Si in β-Ga₂O₃ and Zn in GaAs, HSE06 gave only about 12% of that inferred from measurements, and the meta-GGAs about 5%. In our tests on F in ZnO and Al in Si, a cutoff of 620 eV with finer grids moved the meta-GGAs' change of gap, Fermi level and mass by at most 1%. For Al in 54 atoms of Si, a finer k-mesh moved HSE06's by 3%, 1% and under 1%. The array's shape matters. For 147 dopants in two shapes of cell, scaled to one concentration, r²SCAN's change of gap differed by a median of 0.012 eV (28% of it), and for one in ten by over 0.04 eV, or more than its own size. Between two shapes of cell, for 120 donors and acceptors in r²SCAN, the dopant's effect on the Fermi level differed by a median of 0.006 eV (2% of its depth), and for one in ten by over 0.04 eV (9%). Its effect on the mass differed by under 4% of the mass for nine in ten. ", "HSE06, a screened hybrid": {"k_mesh": "3×3×3, through Γ", "spin": "It was run without spin.", "outcome": "Each dopant gives 1 free hole to the host's valence band, or 2.3×10²¹ cm⁻³.", "undoped_gap_eV": 1.489, "gap_change_eV": -0.406, "conduction_edge": {"shift_eV": 0.062, "weight_kept_percent": 95, "on_the_dopant_percent": 0.7, "split_between": [{"shift_eV": 0.053, "weight_percent": 81}, {"shift_eV": 0.096, "weight_percent": 13}]}, "valence_edge": {"shift_eV": 0.468, "weight_kept_percent": 80, "on_the_dopant_percent": 13.0, "split_between": [{"shift_eV": -0.683, "weight_percent": 17}, {"shift_eV": 0.468, "weight_percent": 80}]}, "next_valleys": [{"band": "conduction", "at": "K", "from_the_edge_when_undoped_eV": 0.002, "change_eV": 0.027}], "free_holes": {"with_the_dopant": {"optical_mass_in_electron_masses": 0.849, "unscreened_plasma_energy_eV": 1.93}, "undoped_in_a_uniform_background": {"gap_change_eV": -0.072, "fermi_level_below_the_valence_edge_eV": 0.745, "optical_mass_in_electron_masses": 0.859, "unscreened_plasma_energy_eV": 1.92}, "undoped_with_rigid_bands": {"fermi_level_below_the_valence_edge_eV": 0.717, "optical_mass_in_electron_masses": 0.877, "optical_mass_by_axis": {"across c": 0.785, "along c": 1.15}, "unscreened_plasma_energy_eV": 1.9, "states_at_the_fermi_level_per_eV_cm3": 9.9e+21}}, "band_at_the_fermi_surface": {"slope_over_the_undoped_band's": 1.03, "at_each_pair_of_k_points": [1.02, 1.01, 1.05, 1.04], "with_only_the_seven_nearest_put_down_to_the_array": 1.01, "with_the_array's_own_slowing": 0.63, "weight_kept_percent": 73, "on_the_dopant_percent": 4.8, "mostly_in_its_shell": "p", "on_the_replaced_atom_when_undoped_percent": 1.9}, "notes": ["It's given no Fermi level with the dopant, since in such layered cells the sampled k-points often disagree with the cell's own k-mesh. Its mass rests on the same points, and so is uncertain."]}, "r²SCAN, a meta-GGA": {"k_mesh": "6×6×6, shifted off Γ", "spin": "It was started with a moment, and lost it.", "outcome": "Each dopant gives 1 free hole to the host's valence band, or 2.3×10²¹ cm⁻³.", "undoped_gap_eV": 1.03, "gap_change_eV": -0.25, "conduction_edge": {"shift_eV": 0.052, "weight_kept_percent": 92, "on_the_dopant_percent": 0.6}, "valence_edge": {"shift_eV": 0.302, "weight_kept_percent": 82, "on_the_dopant_percent": 12.0, "split_between": [{"shift_eV": -0.618, "weight_percent": 14}, {"shift_eV": 0.302, "weight_percent": 82}]}, "next_valleys": [{"band": "conduction", "at": "K", "from_the_edge_when_undoped_eV": 0.064, "change_eV": 0.031}], "free_holes": {"undoped_in_a_uniform_background": {"gap_change_eV": 0.022, "fermi_level_below_the_valence_edge_eV": 0.7, "optical_mass_in_electron_masses": 0.975, "unscreened_plasma_energy_eV": 1.81}, "undoped_with_rigid_bands": {"fermi_level_below_the_valence_edge_eV": 0.709, "optical_mass_in_electron_masses": 0.96, "optical_mass_by_axis": {"across c": 0.884, "along c": 1.16}, "unscreened_plasma_energy_eV": 1.82, "states_at_the_fermi_level_per_eV_cm3": 8.5e+21}, "rigid_bands'_change_with_spin_orbit_coupling": {"fermi_level's_depth_eV": -0.013, "optical_mass_percent": 0}}, "notes": ["We couldn't follow the unfolded band at the sampled k-points, where the dopant mixes strongly with it or another band crosses it, so it's given no Fermi level or mass."]}, "TASK, a meta-GGA made for band gaps": {"k_mesh": "6×6×6, shifted off Γ", "spin": "It was started with a moment, and lost it.", "outcome": "Each dopant gives 1 free hole to the host's valence band, or 2.3×10²¹ cm⁻³.", "undoped_gap_eV": 1.225, "gap_change_eV": -0.294, "conduction_edge": {"shift_eV": 0.039, "weight_kept_percent": 90, "on_the_dopant_percent": 0.5}, "valence_edge": {"shift_eV": 0.333, "weight_kept_percent": 81, "on_the_dopant_percent": 12.0, "split_between": [{"shift_eV": -0.64, "weight_percent": 14}, {"shift_eV": 0.333, "weight_percent": 81}]}, "next_valleys": [{"band": "conduction", "at": "K", "from_the_edge_when_undoped_eV": -0.072, "change_eV": 0.048}], "free_holes": {"undoped_in_a_uniform_background": {"gap_change_eV": 0.017, "fermi_level_below_the_valence_edge_eV": 0.735, "optical_mass_in_electron_masses": 0.943, "unscreened_plasma_energy_eV": 1.84}, "undoped_with_rigid_bands": {"fermi_level_below_the_valence_edge_eV": 0.741, "optical_mass_in_electron_masses": 0.935, "optical_mass_by_axis": {"across c": 0.852, "along c": 1.16}, "unscreened_plasma_energy_eV": 1.84, "states_at_the_fermi_level_per_eV_cm3": 8.1e+21}}, "notes": ["We couldn't follow the unfolded band at the sampled k-points, where the dopant mixes strongly with it or another band crosses it, so it's given no Fermi level or mass.", "In this method the undoped conduction band has another state 0.07 eV further into the gap than the edge that is followed, and so a narrower gap than is given."]}, "LAK, a meta-GGA made for gaps and bonding": {"k_mesh": "6×6×6, shifted off Γ", "spin": "It was started with a moment, and lost it.", "outcome": "Each dopant gives 1 free hole to the host's valence band, or 2.3×10²¹ cm⁻³.", "undoped_gap_eV": 1.08, "gap_change_eV": -0.26, "conduction_edge": {"shift_eV": 0.056, "weight_kept_percent": 92, "on_the_dopant_percent": 0.6}, "valence_edge": {"shift_eV": 0.315, "weight_kept_percent": 82, "on_the_dopant_percent": 11.0, "split_between": [{"shift_eV": -0.63, "weight_percent": 14}, {"shift_eV": 0.315, "weight_percent": 82}]}, "next_valleys": [{"band": "conduction", "at": "K", "from_the_edge_when_undoped_eV": 0.039, "change_eV": 0.038}], "free_holes": {"undoped_in_a_uniform_background": {"gap_change_eV": 0.011, "fermi_level_below_the_valence_edge_eV": 0.716, "optical_mass_in_electron_masses": 0.976, "unscreened_plasma_energy_eV": 1.8}, "undoped_with_rigid_bands": {"fermi_level_below_the_valence_edge_eV": 0.719, "optical_mass_in_electron_masses": 0.966, "optical_mass_by_axis": {"across c": 0.898, "along c": 1.14}, "unscreened_plasma_energy_eV": 1.81, "states_at_the_fermi_level_per_eV_cm3": 8e+21}}, "notes": ["We couldn't follow the unfolded band at the sampled k-points, where the dopant mixes strongly with it or another band crosses it, so it's given no Fermi level or mass."]}, "agreement": "The methods agree on the number of free carriers. At the undoped lattice the gap narrows in HSE06, r²SCAN, TASK and LAK."}, "run_times": ["PBEsol relaxation of a doped cell in VASP, 6 runs (72 atoms): 472 to 1,297 s each on 8 vCPUs (AMD EPYC, Intel Xeon).", "r²SCAN+rVV10 relaxation of a doped cell in VASP, 2 runs (72 atoms): 1,249 to 2,685 s each on 32 vCPUs (AMD EPYC, Intel Xeon).", "r²SCAN+rVV10 relaxation of a doped cell in VASP (24 atoms): 568 s on 8 vCPUs (AMD EPYC).", "r²SCAN bands of the doped cell in VASP, 2 runs (24 atoms): 292 to 755 s each on 16 vCPUs (AMD EPYC, Intel Xeon).", "r²SCAN+rVV10 relaxation of a doped cell in VASP (24 atoms): 329 s on 16 vCPUs (Intel Xeon).", "r²SCAN+rVV10 stress of the doped cell in VASP (24 atoms): 1,378 s on 16 vCPUs (Intel Xeon).", "r²SCAN+rVV10 stress of the undoped cell in VASP (24 atoms): 735 s on 8 vCPUs (AMD EPYC).", "r²SCAN bands of the undoped cell in VASP (24 atoms): 194 s on 16 vCPUs (AMD EPYC).", "r²SCAN bands of the undoped cell with carriers in a uniform background in VASP (24 atoms): 284 s on 16 vCPUs (AMD EPYC).", "TASK bands of the doped cell in VASP (24 atoms): 587 s on 16 vCPUs (AMD EPYC).", "TASK bands of the undoped cell in VASP (24 atoms): 282 s on 16 vCPUs (Intel Xeon).", "TASK bands of the undoped cell with carriers in a uniform background in VASP (24 atoms): 293 s on 16 vCPUs (AMD EPYC).", "LAK bands of the doped cell in VASP (24 atoms): 732 s on 16 vCPUs (AMD EPYC).", "LAK bands of the undoped cell in VASP (24 atoms): 303 s on 16 vCPUs (AMD EPYC).", "LAK bands of the undoped cell with carriers in a uniform background in VASP (24 atoms): 184 s on 16 vCPUs (Intel Xeon).", "HSE06 bands of the doped cell in VASP (24 atoms): 2,038 s on 32 vCPUs (AMD EPYC).", "HSE06 bands of the undoped cell in VASP (24 atoms): 1,951 s on 32 vCPUs (AMD EPYC).", "HSE06 bands of the undoped cell with carriers in a uniform background in VASP (24 atoms): 2,032 s on 32 vCPUs (AMD EPYC)."]}